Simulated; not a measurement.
{"formula": "Eu2(C2O4)(HPO3)2·4H2O", "space_group": "P-1", "property": "Mössbauer parameters", "of": {"nucleus": "151Eu"}, "method": {"name": "r²SCAN", "program": "dft", "known_error": "In our tests its isomer shifts missed 26 measured ones by 1.3 mm/s on average, of a range of 14."}, "notes": ["The parameters are for atoms at rest. Velocities are for the γ ray of 21.54 keV. The coupling is eQVzz, for the ground level's tabulated quadrupole moment Q of +903 mb (Stone, IAEA, INDC(NDS)-0833, 2021).", "The isomer shift is against EuF₃, from the density at the nucleus by a straight line that is fitted to the measured shifts of 26 sites. It spreads the shifts of Eu(II) about half as widely again as they are measured. For Eu(III) it has held only in oxides and a fluoride. Beside Cl and Br, r²SCAN left that ion partly divalent, and its shift 4 mm/s too low. We haven't compared this nucleus's calculated couplings with measured ones.", "Spin–orbit coupling is left out, which can move the gradients at and beside Eu. In our tests it moved some heavy elements' by next to nothing, and Bi's in Bi₂Se₃ by over half.", "The gradients are those of the magnetic state, whose order, uneven filling of the orbitals or slight distortion can give a site a gradient or an asymmetry that the structure's symmetry forbids.", "The line was fitted to shifts from −13.6 to +0.8 mm/s, so one outside that range may be further off.", "The remaining notes are on the crystal's structure and ground state.", "r²SCAN puts Eu's filled 4f levels too high, which narrows the gap of a compound of divalent Eu or closes it, and its volume can be 5% too small. It also binds trivalent Eu too weakly, by about 0.6 eV for each Eu atom beyond its usual error, in our test against measurement.", "Beside the open 4f shell of trivalent Ce, Eu or Yb, the gap in r²SCAN usually opens at the 4f levels, and was 4 to 8 times too narrow in our tests on five oxides.", "r²SCAN can choose the wrong magnetic order, or give one to a crystal that really has none."], "caution": "The crystal's structure or ground state is in some doubt; see the notes after the results.", "values": {"sites": {"Eu": {"isomer_shift_mm_per_s": 1.4, "quadrupole_coupling_mm_per_s": null}}}, "structure": {"cell": {"a": 6.562, "b": 6.962, "c": 7.596, "alpha": 110.26, "beta": 94.99, "gamma": 90.3}, "sites": [["Eu", "2i", 0.129, 0.2217, 0.4356], ["H", "2i", 0.1775, 0.5174, 0.8258], ["H", "2i", 0.2855, 0.3292, 0.8654], ["H", "2i", 0.3849, 0.7084, 0.2947], ["H", "2i", 0.5552, 0.1604, 0.9413], ["H", "2i", 0.5356, 0.7606, 0.8668], ["C", "2i", 0.0712, 0.9127, -0.0005], ["P", "2i", 0.328, 0.742, 0.4755], ["O", "2i", 0.0686, 0.7642, 0.8472], ["O", "2i", 0.1791, 0.932, 0.149], ["O", "2i", 0.1787, 0.5673, 0.4641], ["O", "2i", 0.1999, 0.936, 0.5339], ["O", "2i", 0.2053, 0.3722, 0.7708], ["O", "2i", 0.4349, 0.2215, 1.0008], ["O", "2i", 0.4775, 0.2385, 0.3951]], "relaxed_in": "r²SCAN", "starting_structure": "a measured one from the Crystallography Open Database"}, "ground_state": {"method": "r²SCAN", "program": "dft", "energy_above_hull_meV_per_atom": 108, "magnetic_order": "ferromagnetic", "kind_of_order_is_decided_in_this_method": false}, "notes_on_the_results": {"notes": ["At Eu the calculation gives a quadrupole coupling eQVzz of +5.99 mm/s, from Vzz = +4.76 at 40° to its shortest bond (to O) and η = 0.66, with Vzz in 10²¹ V/m².", "No quadrupole coupling is given as a value, since the f shell isn't half full, and this calculation can't be relied on for which of its orbitals are filled.", "No hyperfine field is given, since in our tests at Eu and Gd its contact part was 3 to 8 times the whole measured field.", "The remaining notes are on the crystal's structure and ground state.", "Its Eu has a moment of about 6 μB, which marks it as trivalent, or nearly so. The real trivalent ion has no moment in its ground state, since its orbital moment, which is left out here, cancels its spin. r²SCAN also puts its one empty majority-spin 4f level at or just above the Fermi level, which closes any real gap or makes it far too narrow.", "The magnetic order is undecided, since the lowest states are too close to rank with confidence.", "The gap depends on the order: in r²SCAN and on the same k-points, another state, with opposed spins and no net moment, has a gap that is 0.07 eV wider."]}, "run_times": {"this_property": ["r²SCAN single point with electric field gradients (30 atoms, 144 k-points, spin-polarised): 99 s on 16 vCPUs (AMD EPYC)."]}}